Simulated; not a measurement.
{"formula": "CaBr2·6H2O", "space_group": "P321", "property": "point defect", "of": {"defect": "La on Ca's site"}, "method": {"name": "HSE06 supercell at one k-point, with the atoms held where r²SCAN+rVV10 left them after a search in PBEsol, and corrected for its size", "program": "VASP 6.6.1, with our DFT code for the band gap and the permittivities, and pydefect 0.10.1 for the correction"}, "notes": ["Charges from +1 to −1 were calculated, in a supercell of 126 atoms whose images lie 11.2 Å apart. There, at one mean-value k-point, away from Γ, VASP relaxed ten defect structures with PBEsol, and then, with r²SCAN+rVV10, the best at each charge that the defect held. A relaxation stops, often at its first step in the second functional, once it is predicted to gain under 4 meV more in the first or 8 meV in the second, and that gain is counted. One that runs out of steps may have up to 50 meV left. The size correction (after Kumagai and Oba) uses a static permittivity of 5.4 to 9.3 by axis.", "Only the nearest neighbours are listed, so longer bonds may be left out.", "The remaining notes are on the crystal's structure and ground state.", "The gap in r²SCAN+rVV10 is typically 20 to 30% too narrow, by our tests."], "caution": "Some of these results are doubtful; see the notes after them.", "structure": {"cell": {"a": 8.053, "c": 3.903}, "sites": [["Ca", "1a", 0, 0, 0], ["O", "3e", 0.3015, 0, 0], ["O", "3f", 0.7952, 0, 0.5], ["H", "6g", 0.0968, 0.4229, 0.0984], ["H", "6g", 0.1097, 0.7759, 0.5286], ["Br", "2d", "1/3", "2/3", 0.4447]], "relaxed_in": "r²SCAN+rVV10", "starting_structure": "a measured one from the Crystallography Open Database"}, "values": {"host_band_gap_eV": 5.37, "stable_charges": null, "transition_levels": [{"charges": "+1/0", "above_valence_band_eV": null, "below_conduction_band_eV": null}]}, "ground_state": {"method": "r²SCAN+rVV10", "program": "our DFT code", "energy_above_hull_meV_per_atom": 0, "magnetic_order": "none"}, "notes_on_the_results": {"notes": ["VASP then ran HSE06 on two of the defect's structures and on the perfect cell, with the atoms held. Those are the states that were stable in r²SCAN or might become so, with any other spin that lay lowest in PBEsol but that neither of the two could hold, and the hybrid hasn't tested any other charge. The valence-band top is the perfect cell's highest level, moved by r²SCAN's step from its k-point to the true top, and the gap of 5.4 eV is HSE06's by our DFT code.", "The study in r²SCAN has these doubts. At a charge of 0 the electron settles on La, whose empty 4f levels r²SCAN puts too low, so that charge's energy and levels aren't settled. The hybrid ran only on its structures, so a level beside a charge of 0 isn't settled here either.", "As the Fermi level rises through the gap, the defect's charge seems to go from +1 to 0. (+1/0) isn't settled: at a charge of 0, the study in r²SCAN, with self-interaction taken out, traps its electron, and the hybrid binds it less than that study does, and by under 0.6 eV if at all, on a structure from that study. It isn't known whether the defect can turn negative.", "Counting from the valence-band top, the study from r²SCAN+rVV10's energies, in the same gap, has (+1/0) at 3.25 eV. That study's energy at a charge of 0 isn't plain r²SCAN's, whose self-interaction tends to spread a carrier. The trapped electron's energy is taken from its orbital, as calculated in the same structure without that carrier. Not all of that study's levels are settled.", "At a charge of +1, it has 9 O at 2.48 to 2.62 Å, where Ca had 9 O at 2.43 to 2.56 Å.", "With self-interaction taken out, the study in r²SCAN traps an electron 2.12 eV from the conduction-band bottom, at a charge of 0. Methods can differ by half an eV or more on such a carrier, even on one structure.", "Where La has a partly filled d or f shell, its levels are less sure, since its structures and spins come from semilocal functionals, and a hybrid too can misplace such a shell. At a charge of −1 the extra electrons spread widely from each of the search's usual starting structures that settled in PBEsol, whose conduction band lies too low. So four distorted starting structures were relaxed again at a k-point where that band lies 0.64 eV higher. None gave a settled structure with those electrons localised in the gap. A DX centre isn't ruled out.", "These further numbers aren't settled. A state at a charge of 0 isn't counted, since a carrier is bound less than in r²SCAN with its self-interaction taken out. If it is counted, then by HSE06's own states, at +1 and 0, (+1/0) lies 0.63 eV inside the conduction band.", "No starting structure put a second electron into the first one's distortion, so a state with two may lie lower than any here, which would deepen its level or add one.", "HSE06 often makes so wide a gap too narrow, by a few tenths of an eV or, in the widest, by over 2 eV, so levels may lie further from one edge or both than is given, and one just inside the true gap may be missed.", "The remaining notes are on the crystal's structure and ground state.", "Its volume ends 5% smaller than in the measured structure from which it began. The calculation leaves out thermal and zero-point expansion."], "on_the_method": {"known_error": "Twenty donors' levels were 0.13 eV from measured ones on average, but the eight deeper than 0.1 eV were 0.3 off and the worst 1.2."}}, "run_times": {"this_property": ["Our DFT code, r²SCAN single point, 2 runs (21 atoms): 8 s (45 k-points) and 10 s (250 k-points) on 4 vCPUs (AMD EPYC).", "Our DFT code, r²SCAN single point with band energies (21 atoms, 45 k-points, bands at 71 k-points): 7 s on 16 vCPUs (AMD EPYC).", "Our DFT code, r²SCAN single point with band energies (21 atoms, 45 k-points, bands at 4 k-points): 9 s on 4 vCPUs (AMD EPYC).", "Our DFT code, HSE06 single point (21 atoms, 36 k-points): 20 s on 16 vCPUs (Intel Xeon).", "Our DFT code, r²SCAN single point with band energies (21 atoms, 128 k-points, bands at 4 k-points): 12 s on 4 vCPUs (AMD EPYC).", "Our DFT code, r²SCAN DFPT Γ-point phonons, permittivity and Born charges with their ground state (21 atoms, 45 k-points, further k-points of its own for the field's response): 29 s on 16 vCPUs (AMD EPYC).", "pydefect, finite-size charge corrections, 16 runs: 2 to 4 s each on 4 vCPUs, summing to 46 s.", "Its runs, timed or not, include those on the perfect crystal, and the semilocal search for the defect's structures."]}}